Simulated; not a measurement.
{"formula": "BaTeS3", "space_group": "Pnma", "property": "point defect", "of": {"defect": "interstitial H"}, "method": {"name": "DD-RSH-CAM supercell at one k-point, with the atoms held where r²SCAN+rVV10 left them after a search in PBEsol, and corrected for its size", "program": "VASP 6.6.1, with our DFT code for the band gap and the permittivities, and pydefect 0.10.1 for the correction"}, "notes": ["Charges from +1 to −1 were calculated, in a supercell of 60 atoms whose images lie 10.2 Å apart. There, at one mean-value k-point, away from Γ, VASP relaxed twelve defect structures with PBEsol, and then, with r²SCAN+rVV10, the best at each charge that the defect held. A relaxation stops, often at its first step in the second functional, once it is predicted to gain under 4 meV more in the first or 8 meV in the second, and that gain is counted. One that runs out of steps may have up to 50 meV left. The size correction (after Kumagai and Oba) uses a static permittivity of 11.0 to 17.4 by axis.", "Only its likeliest places were calculated, so a lower one may have been missed. Only the nearest neighbours are listed, so longer bonds may be left out.", "The remaining notes are on the crystal's structure and ground state.", "The gap in r²SCAN+rVV10 is typically 20 to 30% too narrow, by our tests."], "values": {"host_band_gap_eV": 3.13, "stable_charges": [1, -1], "transition_levels": [{"charges": "+1/-1", "above_valence_band_eV": 1.87, "below_conduction_band_eV": 1.25}]}, "structure": {"cell": {"a": 7.435, "b": 6.912, "c": 10.981}, "sites": [["Ba", "4c", 0.245, 0.25, 0.0869], ["Te", "4c", 0.4767, 0.25, 0.7552], ["S", "4c", 0.1309, 0.25, 0.5556], ["S", "8d", 0.1232, 0.514, 0.8416]], "relaxed_in": "r²SCAN+rVV10", "starting_structure": "a calculated one from the Materials Project"}, "ground_state": {"method": "r²SCAN+rVV10", "program": "our DFT code", "energy_above_hull_meV_per_atom": 0, "magnetic_order": "none"}, "notes_on_the_results": {"notes": ["VASP then ran DD-RSH-CAM on three of the defect's structures and on the perfect cell, with the atoms held. Those are the states that were stable in r²SCAN or might become so, and the hybrid hasn't tested any other charge. The valence-band top is the perfect cell's highest level, moved by r²SCAN's step from its k-point to the true top, and the gap of 3.1 eV is DD-RSH-CAM's by our DFT code. These values leave out spin–orbit coupling, which narrows the ground state's gap by 0.03 eV. DD-RSH-CAM's share of exact exchange falls from 100% at short range to 17% at long range, which is the inverse of the crystal's electronic permittivity, and is half way between at 0.4 Å.", "As the Fermi level rises through the gap, the defect's charge goes from +1 to −1. (+1/−1) lies 1.87 eV above the valence-band top and 1.25 eV below the conduction-band bottom. It takes more than one electron at once (negative U), and there the charge 0 lies 0.13 eV higher.", "Counting from the valence-band top, the study from r²SCAN+rVV10's energies, in HSE06's gap of 2.7 eV, has (+1/−1) at 1.58 eV. That puts (+1/−1) 1.10 eV below HSE06's conduction-band bottom.", "At a charge of +1, it has 1 S at 1.39 Å. At a charge of −1, it has 1 S at 1.34 Å."], "on_the_method": {"known_error": "This sort of defect wasn't checked systematically, but donors' levels deeper than 0.1 eV were 0.4 eV from measured ones on average, and anion vacancies' 0.2 eV."}}, "run_times": {"this_property": ["Our DFT code, r²SCAN DFPT permittivity and Born charges with their ground state (20 atoms, 36 k-points, 75-point k-mesh for the density and further k-points of its own for the field's response): 75 s on 16 vCPUs (AMD EPYC).", "Our DFT code, RPA@r²SCAN dielectric matrix at one q-point with its ground state (20 atoms, 2 k-points, 2,354 empty bands, 100 eV screening cutoff): 2.4 min on 16 vCPUs (AMD EPYC).", "Our DFT code, DD-RSH-CAM single point (20 atoms, 24 k-points): 1.7 min on 32 vCPUs (AMD EPYC).", "Our DFT code, DD-RSH-CAM's screened stand-in single point with band energies (20 atoms, 24 k-points, bands at 3 k-points): 3.0 min on 32 vCPUs (AMD EPYC).", "Our DFT code, r²SCAN single point, 2 runs (20 atoms): 11 s (24 k-points) and 19 s (72 k-points) on 4 vCPUs (AMD EPYC).", "Our DFT code, r²SCAN single point with band energies, 2 runs (20 atoms, 24 k-points): 7 s (bands at 16 k-points) and 10 s (bands at 44 k-points) on 16 vCPUs (AMD EPYC).", "Our DFT code, r²SCAN single point with band energies (20 atoms, 24 k-points, bands at 14 k-points): 16 s on 4 vCPUs (AMD EPYC).", "Our DFT code, HSE06 single point with band energies (20 atoms, 24 k-points, bands at 3 k-points): 2.4 min on 32 vCPUs (AMD EPYC).", "Our DFT code, r²SCAN single point with band energies (20 atoms, 54 k-points, bands at 4 k-points): 27 s on 4 vCPUs (AMD EPYC).", "Our DFT code, r²SCAN DFPT Γ-point phonons, permittivity and Born charges with their ground state (20 atoms, 36 k-points, 75-point k-mesh for the density and further k-points of its own for the field's response): 2.1 min on 16 vCPUs (AMD EPYC).", "Our DFT code, r²SCAN DFPT Γ-point phonons with their ground state (20 atoms, 96 k-points): 2.2 min on 16 vCPUs (AMD EPYC).", "pydefect, finite-size charge corrections, 14 runs: 2 s each on 4 vCPUs, summing to 28 s.", "Its runs, timed or not, include those on the perfect crystal, and the semilocal search for the defect's structures."]}}